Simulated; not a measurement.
{"formula": "Ca8Pd2Ga", "space_group": "Cm", "property": "plasma frequency and Fermi velocity", "method": {"name": "r²SCAN", "program": "The DFT code and BoltzTraP2 26.3.1", "known_error": "In our tests on 28 metals, its plasma frequencies missed the measured ones by 13% in the median and were mostly too high, most of all in the magnets Fe and FeSn, at 1.7 and 2.6 times the measured."}, "notes": ["BoltzTraP2 interpolated the bands from 3938 irreducible k-points. The sums over the Fermi surface are at 300 K, without spin–orbit coupling. The plasma frequency is Drude's, unscreened. All electrons are taken to have one mean free path λ, which isn't calculated. Correlations that make electrons heavier are left out."], "structure": {"cell": {"a": 9.073, "b": 13.436, "c": 5.772, "beta": 104.84}, "sites": [["Ca", "2a", 0, 0, 0], ["Ca", "2a", 0.2616, 0, 0.619], ["Ca", "4b", 0.1297, 0.265, 0.8088], ["Ca", "4b", 0.3279, 0.3686, 0.3887], ["Ca", "4b", 0.4349, 0.1311, 0.2192], ["Pd", "4b", 0.1329, 0.1849, 0.3111], ["Ga", "2a", 0.629, 0, 0.8714]], "relaxed_in": "r²SCAN", "starting_structure": "a calculated one from the Alexandria database"}, "values": {"plasma_frequency_eV": 2.24, "rms_fermi_velocity_1e5_m_per_s": 3.28, "resistivity_times_mean_free_path_1e-16_ohm_m2": 34.5, "lowest_plasma_frequency_eV": 2.07, "highest_plasma_frequency_eV": 2.43, "resistivity_times_mean_free_path_along_best_axis_1e-16_ohm_m2": 29.9, "resistivity_times_mean_free_path_along_worst_axis_1e-16_ohm_m2": 38.9}, "ground_state": {"method": "r²SCAN", "program": "dft", "energy_above_hull_meV_per_atom": 86, "magnetic_order": "none"}, "notes_on_the_results": {"notes": ["The plasma frequency is 2.43 eV at 18° from a, 2.20 at 18° from the normal to the ab plane and 2.07 along b, with a root mean square of 2.24. On their own k-mesh, these sums have 0.55 states per eV and atom at the Fermi level.", "The resistivity times λ is 29.9 × 10⁻¹⁶ Ω m² at 5° from [10−1], 35.9 at 23° from the normal to the ab plane and 38.9 along b, with a harmonic mean of 34.5."]}, "run_times": {"this_property": ["r²SCAN single point with band energies, 11 runs (11 atoms, 144 k-points): from 17 s (bands at 72 k-points) to 93 s (bands at 1,313 k-points) on 16 vCPUs (AMD EPYC), summing to 9.7 min.", "BoltzTraP2, band interpolation and Boltzmann transport, 4 runs (11 atoms, 7 bands): from 2 s (72 irreducible k-points) to 7 s (1,370 irreducible k-points) on 4 vCPUs (Intel Xeon), summing to 13 s.", "BoltzTraP2, band interpolation and Boltzmann transport (11 atoms, 7 bands, 3,938 irreducible k-points): 42 s on 32 vCPUs (Intel Xeon).", "Together these used 3.0 vCPU-hours."]}}